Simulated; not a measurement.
{"formula": "C14H8I2N4", "space_group": "P2_1/c", "property": "spin–orbit splittings at the band edges", "method": {"name": "r²SCAN with spin–orbit coupling", "program": "dft", "known_error": "In our tests on 11 semiconductors with no atom heavier than tellurium, r²SCAN's split-off energies were typically 5% under the measured ones (in Carrier and Wei, arXiv:cond-mat/0403409), while its gaps are usually too narrow, and its spin splittings have had only one test against measurement (Sakano et al., arXiv:1205.3005)."}, "notes": ["The bands, and so the gap, were made self-consistent with spin–orbit coupling, with no atom moved.", "The crystal has an inversion, which with time reversal keeps every level twofold, so no band's spins are split.", "The remaining notes are on the crystal's structure and ground state.", "In a crystal of molecules, the gap in r²SCAN+rVV10 was typically 35 to 45% narrower than by G₀W₀ in our tests.", "With spin–orbit coupling a gap in r²SCAN+rVV10 is usually too narrow, so it needn't be nearer the real one than the gap without."], "caution": "Some of these results are doubtful; see the notes after them.", "values": {"r²SCAN_gap_without_the_coupling_eV": 2.29, "r²SCAN_gap_with_the_coupling_eV": 2.05, "valence_top_at": "Γ", "conduction_bottom_at": "Γ", "valence_spin_splitting_meV": 0, "valence_spin_splitting_coefficient_α_eV_Å": 0, "conduction_spin_splitting_meV": 0, "conduction_spin_splitting_coefficient_α_eV_Å": 0}, "structure": {"cell": {"a": 4.157, "b": 6.76, "c": 27.107, "beta": 99.11}, "sites": [["C", "4e", 0.0273, 0.0198, 0.1576], ["C", "4e", 0.0483, 0.2517, 0.0961], ["C", "4e", 0.103, 0.6072, 0.8785], ["C", "4e", 0.1267, 0.6494, 0.314], ["C", "4e", 0.1922, 0.6599, 0.8328], ["C", "4e", 0.3485, 0.5163, 0.8061], ["C", "4e", 0.4582, 0.5709, 0.0113], ["H", "4e", 0.0872, 0.6295, 0.6708], ["H", "4e", 0.1215, 0.2136, 0.5603], ["H", "4e", 0.1505, 0.4606, 0.8939], ["H", "4e", 0.1961, 0.6048, 0.2789], ["N", "4e", 0.1127, 0.0694, 0.1138], ["N", "4e", 0.4742, 0.1047, 0.2858], ["I", "4e", 0.3198, 0.7071, 0.5532]], "relaxed_in": "r²SCAN+rVV10", "starting_structure": "a measured one from the Crystallography Open Database"}, "ground_state": {"method": "r²SCAN+rVV10", "program": "dft", "energy_above_hull_meV_per_atom": 462, "magnetic_order": "none"}, "notes_on_the_results": {"notes": ["Without the coupling, the valence edge at Γ has three levels within 5.6 meV. With it, the second pair of levels there lies 3.5 meV lower than the first, and the third 503 meV lower. The closest fit to one threefold level has a split-off energy of 501 meV. That doesn't count as a value, since without the coupling another level lies only 6.0 meV beyond them, and may be among those pairs.", "Without the coupling, the conduction edge isn't a threefold level that lies clear of the other bands, so it gets no split-off energy.", "The remaining notes are on the crystal's structure and ground state.", "Its volume ends 9% smaller than in the measured structure from which it began. The calculation leaves out thermal and zero-point expansion."]}, "run_times": {"this_property": ["r²SCAN single point, 2 runs (56 atoms): 17 s (18 k-points) and 35 s (48 k-points) on 16 vCPUs (Intel Xeon).", "r²SCAN single point with band energies, 2 runs (56 atoms, 18 k-points): 9 s (bands at 12 k-points) and 53 s (bands at 51 k-points) on 16 vCPUs.", "r²SCAN+SOC single point with band energies (56 atoms, 18 k-points, with a search for the band edges over many further k-points): 42 s on 16 vCPUs (Intel Xeon).", "Together these used 42 vCPU-minutes."]}}